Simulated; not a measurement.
{"title": "Be dissolved in Hf", "series": ["Be in elemental metals, between the sites", "Be in elemental metals, on the host's site", "Guests in Hf, between the sites", "Guests in Hf, on the host's site"], "method": "Plane-wave PAW DFT in our DFT code, in a neutral periodic cell of the ideal crystal, of fixed size, at 0 K, with no zero-point energy or spin–orbit coupling. The learned potential PET-MAD-S 1.6 proposed starting structures, and gives none of the values. r²SCAN relaxed them with quicker settings: a 2×2×2 k-mesh, a smearing of 0.2 eV, coarser grids, larger cores for a host's late metals, and plane waves that fade out around 390 eV. r²SCAN's energies are single points at those structures, on a 5×5×5 mesh (interpolated from a coarser one) with that cutoff at 390 eV and a search for lower electronic and magnetic states, and are extrapolated from a smearing of 0.1 eV to none. PBEsol, RPBE and optB86b-vdW gave single points on the coarse mesh, with spin only where r²SCAN has moments and with those structures stretched to each one's own lattice, and take r²SCAN's correction for the mesh.", "definitions": "A solution energy is that of putting one guest atom in the crystal, and is positive where that costs energy. The guest comes from hexagonal close-packed Be. A removed host atom joins the host. A relaxation volume is by how much the defect would swell the crystal at a fixed shape (which the bulk modulus also assumes), from the cell's pressure. The strain energy is roughly what that swelling would take off the solution energy, and hasn't been taken off. A route's highest saddle includes the making of any vacancy, and so is its activation energy in equilibrium, along its easiest direction. Routes and sites that aren't listed aren't compared, and may be lower.", "known_errors": "These solution energies haven't been checked against measurements. Fast diffusers' activation energies in Ti and Zr were on average 24% off the measured ones. That misses our mark for the values. In metals, solutes' activation energies by vacancies were on average 6% off the measured ones, and their differences 74%. That misses our mark for the differences. In tests, a final mesh 1.6 times as dense moved 9 solution energies by 0.03 eV on average (0.9% of their size, and 0.06 eV at most). Cells of twice the size moved 15 solution energies by 0.05 eV on average (1.4% of their size, and 0.19 eV at most). VASP in our DFT code's place moved 9 solution energies by 0.01 eV on average (0.3% of their size, and 0.03 eV at most).", "host": {"name": "Hf", "structure": "hexagonal close-packed", "space_group": "P6_3/mmc (194)", "r²SCAN lattice constants, Å": [3.199, 3.199, 5.047], "r²SCAN bulk modulus, GPa": 110, "supercell": "96 sites, at least 12.79 Å from their images"}, "sites": {"on the Hf site": {"solution energy, eV": {"r²SCAN": 0.93, "PBEsol": 0.85, "RPBE": 0.91, "optB86b-vdW": 0.85}, "agreement": "r²SCAN, PBEsol, RPBE and optB86b-vdW put it from 0.85 to 0.93 eV, a spread of 9% of r²SCAN's value.", "in r²SCAN": {"guest's nearest atoms' distances, Å": {"Hf": [3.04, 3.05, 3.05, 3.05, 3.05, 3.06, 3.14, 3.14, 3.14, 3.14, 3.15, 3.15]}, "guest's moment, μB": 0.0, "relaxation volume, Å³": -11.4, "those distances in the perfect crystal, Å": {"Hf": [3.13, 3.13, 3.13, 3.13, 3.13, 3.13, 3.2, 3.2, 3.2, 3.2, 3.2, 3.2]}, "guest's distance from the site, Å": 0.0, "largest move of a host atom, Å": 0.08, "strain energy of the fixed cell, eV": 0.02, "atoms around the guest (x y z from it, Å)": "Hf -1.55 -0.89 -2.46; Hf 0.01 1.80 -2.46; Hf 1.56 -0.90 -2.47; Hf 0.00 1.80 2.47; Hf -1.55 -0.90 2.47; Hf 1.56 -0.90 2.48; Hf -1.54 -2.73 0.00; Hf 1.54 -2.73 0.01; Hf 3.14 0.04 0.00; Hf -3.14 0.04 0.00; Hf 1.60 2.71 0.00; Hf -1.60 2.71 0.00"}}, "added, as an interstitial": {"solution energy, eV": {"r²SCAN": 1.76, "PBEsol": 1.82, "RPBE": 1.66, "optB86b-vdW": 1.78}, "agreement": "r²SCAN, PBEsol, RPBE and optB86b-vdW put it from 1.66 to 1.82 eV, a spread of 9% of r²SCAN's value.", "in r²SCAN": {"form": "The guest lies off the sites, 1.96 Å from the nearest.", "guest's nearest atoms' distances, Å": {"Hf": [2.35, 2.36, 2.42, 2.46, 2.52, 2.54]}, "guest's moment, μB": 0.0, "relaxation volume, Å³": 12.9, "atoms around the guest (x y z from it, Å)": "Hf -1.39 1.03 1.59; Hf -1.35 -1.20 -1.52; Hf 0.49 1.90 -1.40; Hf 0.46 -1.99 1.37; Hf 1.99 0.84 1.32; Hf 1.96 -0.98 -1.28; Hf -2.69 1.68 -1.15; Hf -2.74 -1.84 1.21", "strain energy of the fixed cell, eV": 0.03}}}, "compared": {"lowest of these sites": {"r²SCAN": "Hf site", "PBEsol": "Hf site", "RPBE": "Hf site", "optB86b-vdW": "Hf site"}, "each route's highest saddle over the guest on its lowest site, eV": {"as an interstitial": {"r²SCAN": 1.72, "PBEsol": 1.82, "RPBE": 1.68, "optB86b-vdW": 1.8}, "by vacancies": {"r²SCAN": 3.42, "PBEsol": 3.25, "RPBE": 3.05, "optB86b-vdW": 3.15}}, "lowest of these routes": {"r²SCAN": "as an interstitial", "PBEsol": "as an interstitial", "RPBE": "as an interstitial", "optB86b-vdW": "as an interstitial"}}, "run_times": ["r²SCAN relaxation of the perfect supercell, in our DFT code (96 atoms): 105 s on 16 vCPUs (AMD EPYC).", "r²SCAN single points at the full cutoff, on the fine mesh with a search for lower electronic states, and on the coarse mesh, in our DFT code (96 atoms): 1,167 s on 32 vCPUs (AMD EPYC).", "single points in PBEsol, RPBE, optB86b-vdW, in our DFT code (96 atoms): 333 s on 8 vCPUs (AMD EPYC).", "relaxations of a reference crystal or molecule in each functional, in our DFT code, 4 runs (2 atoms): 5 to 14 s each on 8 vCPUs (AMD EPYC).", "a search for single sites' forms with the learned potential PET-MAD-S 1.6, which only proposes structures (96 atoms): 46 s on 4 vCPUs (AMD EPYC).", "r²SCAN relaxations of one site, in our DFT code (96 atoms): 197 s on 8 vCPUs (AMD EPYC 9755).", "r²SCAN single points at the full cutoff, on the fine mesh with a search for lower electronic states, and on the coarse mesh, in our DFT code, 4 runs (96 to 97 atoms): 52 to 59 s each on one H100.", "single points in PBEsol, RPBE, optB86b-vdW, in our DFT code, 2 runs (96 to 97 atoms): 13 to 38 s each on one H100.", "a search for forms and paths with the learned potential PET-MAD-S 1.6, which only proposes structures (97 atoms): 275 s on 8 vCPUs (AMD EPYC).", "a stretch of the search for the lowest path, which is many r²SCAN relaxations and elastic bands, in our DFT code (97 atoms): 259 s on one H100."]}